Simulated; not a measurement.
{"formula": "AgGaO2", "space_group": "R3m", "property": "effective masses", "method": {"name": "r²SCAN without spin–orbit coupling or phonons, as the bare bands' conductivity masses, averaged over each edge's carriers at 300 K", "program": "The DFT code and BoltzTraP2 26.3.1"}, "notes": ["A carrier's mass is the harmonic mean over directions.", "The distance to the next band is the least at one k-point, among the states within 0.1 eV of the edge.", "Coordinates of k are in the reciprocal axes of the conventional cell.", "The remaining notes are on the crystal's structure and ground state.", "r²SCAN puts Cu's and Ag's filled d levels too high, so such a compound's gap is typically 0.8 to 1.5 eV too narrow, and can close."], "caution": "Some of these results are doubtful; see the notes after them.", "values": {"electron_mass_mₑ": 0.25, "electron_masses_by_direction_mₑ": {"in the ab plane": 0.28, "along c": 0.21}, "electron_density_of_states_mass_mₑ": 0.25, "effective_density_of_conduction_states_at_300_K_per_cm3": 3.1e+18, "conduction_bottom_at": "Γ", "distance_to_the_next_conduction_band_eV": "over 5", "hole_mass_mₑ": 1.7, "hole_masses_by_direction_mₑ": {"in the ab plane": 2.4, "along c": 1.1}, "hole_density_of_states_mass_mₑ": 5.6, "effective_density_of_valence_states_at_300_K_per_cm3": 3.4e+20, "valence_top_at": "zone-boundary point k = (0.5, 0, 0.5)", "distance_to_the_next_valence_band_eV": 0.62}, "structure": {"cell": {"a": 2.959, "c": 18.361}, "sites": [["Ag", "3a", 0, 0, 0], ["Ga", "3a", 0, 0, 0.162], ["O", "3a", 0, 0, 0.4366], ["O", "3a", 0, 0, 0.8821]], "relaxed_in": "r²SCAN", "starting_structure": "a calculated one from the Alexandria database"}, "ground_state": {"method": "r²SCAN", "program": "dft", "energy_above_hull_meV_per_atom": 81, "magnetic_order": "none"}, "notes_on_the_results": {"notes": ["Electrons, whose edge lies at Γ: 0.28 mₑ in the ab plane and 0.21 along c, with a harmonic mean of 0.25. Their density-of-states mass, with all bands and valleys, is 0.25 mₑ. At the edge's own wavevector, the next band lies 5.85 eV higher. Among the states within 0.1 eV of the edge, that vertical distance falls to about 5.61 eV.", "The gap of these bands, 0.86 eV, is well under HSE06's with spin–orbit coupling, 1.78, so a light band's mass is probably too light.", "The remaining notes are on the crystal's structure and ground state.", "The crystal lies 81 meV per atom above another structure of this formula, one from the Materials Project in space group P6_3/mmc."], "on_the_method": {"known_error": "These bands' gap is far from HSE06's, which our tests don't cover, and a light band's mass can then be off by a factor of two or more."}}, "run_times": {"this_property": ["r²SCAN single point with band energies, 5 runs (4 atoms, 578 k-points): from 7 s (bands at 132 k-points) to 10 s (bands at 290 k-points) on 4 vCPUs (AMD EPYC), summing to 40 s.", "BoltzTraP2, band interpolation and Boltzmann transport (4 atoms, 3 bands, 564 irreducible k-points): 17 s on 4 vCPUs (AMD EPYC).", "Together these used 3.8 vCPU-minutes."]}}